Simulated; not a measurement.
{"reaction": "SiMe(OH)3 → Si(OH)3 + Me", "what": "Loss of Me from trihydroxy(methyl)silane as a radical, in the gas", "ligands": {"Me": "methyl", "OH": "hydroxo"}, "about": "Each species is calculated as one uncharged molecule in vacuum, in its lowest form found, whatever its form in a real solid, liquid or vapour. Molecules are chosen to fill series, and some have never been made.", "series": ["Loss of Me from MMe(OH)3 as a radical, in the gas", "Loss of X from Si(OH)3X as a radical, in the gas", "Loss of Me from SiMeZ3 as a radical, in the gas", "Loss of Me from SiMeₙ(OH)₄₋ₙ as a radical, in the gas"], "method": {"program": "The DFT code, in Gaussian basis sets, with all electrons and scalar relativity (X2C).", "structures": "Shapes, conformers and spins were searched with the learned potential OrbMol-v2. The lowest few of each spin were then relaxed in PBE0-D3(BJ), which also gave the harmonic vibrations. That used x2c-TZVPPall on C and H, and the energies' basis on other atoms.", "energies": "Single points on those structures, each with a search for lower electronic states, in x2c-TZVPPall (quadruple zeta from K on) with added diffuse functions, and with no counterpoise correction. Open shells are unrestricted, and so is a singlet where that lowers it. Each species has the spin that is lowest in ωB97M-V, which is the main method. ωB97M(2) is a double hybrid.", "CCSD(T)": "On restricted Hartree–Fock orbitals, in x2c-TZVPPall, plus MP2's change on going to x2c-QZVPPall with added diffuse functions. Hf to Hg instead have cc-pwCVTZ-PP and cc-pwCVQZ-PP, with core potentials. The valence is correlated, with any shells just under it, and the rest is frozen. It isn't extrapolated to a complete basis.", "thermal_terms": "An ideal gas at 1 bar, of rigid rotors with PBE0-D3(BJ)'s unscaled harmonic vibrations. The entropy of modes under about 100 cm⁻¹ is damped by Grimme's formula. Only one conformer counts, so entropies and free energies of floppy molecules are rough. All the methods share these terms, and the spin–orbit shift.", "charges_and_bond_orders": "Intrinsic charges and spin populations come from the DFT code's own form of intrinsic atomic orbitals, and bond orders are Wiberg–Mayer indices in similar orbitals.", "spin_orbit_coupling": "Only degenerate radicals' first-order lowering is counted, from their PBE0 orbitals, or for a free atom from the DFT code's built-in PBE atom."}, "check_against_measurements": "On 36 measured main-group bond enthalpies (nearly all to H, halogens or alkyls, and none of them to Ga or In), ωB97M-V is off by a mean of 10 kJ/mol (3.1%), and passes the marks that were set beforehand. Its changes between like molecules are 18% off, and 40 of the 40 clear ones have the right sign. The other methods' mean errors are PBE0-D3(BJ) 4.7% on 39, r²SCAN-D4 5.4% on 39, ωB97M(2) 3.3%, CCSD(T) 3.3% on 38. Cases that the two ωB97M functionals were probably fitted to don't count for those.", "check_of_the_search": "Of 139 random reactions that were searched again, with 2.5 times the effort and other random starts, 0 of 263 species and 2 of 32 saddles came out over 4 kJ/mol lower. The largest fall in a barrier was 41 kJ/mol (13%). The reaction enthalpies moved by a mean of 0.1 kJ/mol (0.04%). That leaves out 1 whose repeat hadn't ended.", "products_less_reactants": {"enthalpy_at_298_K_kJ_per_mol": {"ωB97M-V": 414.4, "PBE0-D3(BJ)": 391.8, "r²SCAN-D4": 373.8, "ωB97M(2)": 411.8, "CCSD(T)": 405.5}, "agreement": "The 5 values agree on its sign. They span 41 kJ/mol, or 10% of ωB97M-V's.", "its_parts_kJ_per_mol": {"ωB97M-V electronic energy": 430.2, "spin–orbit shift": 0.0, "PBE0-D3(BJ) zero-point energy": -21.5, "heating to 298 K": 5.6}, "PBE0-D3(BJ)_entropy_at_298_K_J_per_mol_K": 156, "ωB97M-V_Gibbs_energy_at_1_bar_kJ_per_mol": {"298 K": 368, "500 K": 336, "700 K": 304}, "D3(BJ)_dispersion's_part_of_PBE0's_value_kJ_per_mol": 6.3}, "the_broken_bond_in_PBE0-D3(BJ)": {"ligand": "Me", "distances_Å": {"Si–C": 1.846}, "bond_order": 0.82, "relaxed_force_constant_N_per_m": 309, "ligand's_intrinsic_charge_e": -0.32, "ligand's_Bader_charge_e": -0.7, "electronic_energy_to_part_the_unrelaxed_fragments_kJ_per_mol": 447, "their_relaxation_afterwards_kJ_per_mol": {"the rest": -5, "the ligand": -35}}, "ceilings_on_the_rate": {"method": "A rough ceiling, as no path was searched: the equilibrium constant, times the rate at which the two products would rejoin if every collision of hard spheres 5 Å across did so, and at most kT/h. A barrier to rejoining, a change of spin or the need to line up makes the real rate lower, perhaps by powers of ten. It's the forward rate alone, in the high-pressure limit, so a small molecule at a reactor's pressure can be far slower, and a surface far faster. The rates aren't checked against measurements, and an error of 10 kJ/mol changes one 8-fold at 300 °C. The methods share their entropies, whose error can be tenfold too, and isn't in the spread.", "200 °C": {"log10_of_the_rate_per_s": {"ωB97M-V": -27.5, "PBE0-D3(BJ)": -25.0, "r²SCAN-D4": -23.0, "ωB97M(2)": -27.2, "CCSD(T)": -26.5}, "spread_across_methods_in_powers_of_ten": 4.5, "in_ωB97M-V": {"set_by": "the products' parting", "ΔH_kJ_per_mol": 415, "log10_of_the_prefactor_of_exp(−ΔH/RT)_per_s": 18.3}}, "300 °C": {"log10_of_the_rate_per_s": {"ωB97M-V": -19.6, "PBE0-D3(BJ)": -17.5, "r²SCAN-D4": -15.9, "ωB97M(2)": -19.3, "CCSD(T)": -18.8}, "spread_across_methods_in_powers_of_ten": 3.7, "in_ωB97M-V": {"set_by": "the products' parting", "ΔH_kJ_per_mol": 414, "log10_of_the_prefactor_of_exp(−ΔH/RT)_per_s": 18.2}}, "400 °C": {"log10_of_the_rate_per_s": {"ωB97M-V": -14.0, "PBE0-D3(BJ)": -12.2, "r²SCAN-D4": -10.8, "ωB97M(2)": -13.8, "CCSD(T)": -13.3}, "spread_across_methods_in_powers_of_ten": 3.1, "in_ωB97M-V": {"set_by": "the products' parting", "ΔH_kJ_per_mol": 414, "log10_of_the_prefactor_of_exp(−ΔH/RT)_per_s": 18.1}}}, "species": [{"species": "SiMe(OH)3", "name": "trihydroxy(methyl)silane", "formula": "CH6O3Si", "spin": "singlet", "starts_relaxed": {"by the learned potential": 32, "by DFT, until clearly higher": 2}, "in_PBE0-D3(BJ)": {"bonds_to_the_centre": [{"ligand": "Me", "count": 1, "distances_Å": {"Si–C": 1.846}, "bond_order": 0.82, "relaxed_force_constant_N_per_m": 309, "ligand's_intrinsic_charge_e": -0.32}, {"ligand": "OH", "count": 2, "distances_Å": {"Si–O": 1.648}, "bond_order": 0.77, "relaxed_force_constant_N_per_m": 455, "ligand's_intrinsic_charge_e": -0.47}, {"ligand": "OH", "count": 1, "distances_Å": {"Si–O": 1.638}, "bond_order": 0.79, "relaxed_force_constant_N_per_m": 462, "ligand's_intrinsic_charge_e": -0.46}], "angles_degrees": {"C–Si–O": [106, 113], "O–Si–O": [104, 109, 113]}, "centre's_charge_e": {"intrinsic": 1.72, "Bader": 3.18}, "dipole_moment_D": 1.4, "highest_filled_level_eV": -8.76, "orbital_gap_eV": 8.32, "zero_point_energy_kJ_per_mol": 210.2, "entropy_at_298_K_J_per_mol_K": 358, "strongest_harmonic_infrared_bands_[cm⁻¹,km/mol]": [[818, 160], [832, 179], [950, 196], [976, 252], [3947, 172]], "atoms_Å": "Si 0.000 0.000 0.000; C -1.518 -0.911 0.524; H -1.751 -0.706 1.570; H -2.371 -0.605 -0.084; H -1.392 -1.989 0.404; O 1.293 -0.310 0.974; H 1.597 -1.214 1.041; O 0.263 -0.440 -1.556; H 0.901 0.073 -2.052; O -0.172 1.628 0.085; H 0.314 2.065 0.783"}}, {"species": "Si(OH)3", "name": "trihydroxosilicon", "formula": "H3O3Si", "spin": "doublet", "⟨S²⟩_in_ωB97M-V": 0.751, "starts_relaxed": {"by the learned potential": 32, "by DFT, until clearly higher": 4}, "in_PBE0-D3(BJ)": {"bonds_to_the_centre": [{"ligand": "OH", "count": 3, "distances_Å": {"Si–O": 1.64}, "bond_order": 0.84, "relaxed_force_constant_N_per_m": 463, "ligand's_intrinsic_charge_e": -0.45}], "angles_degrees": {"O–Si–O": [108]}, "centre's_charge_e": {"intrinsic": 1.36, "Bader": 2.45}, "centre's_intrinsic_spin_population": 0.73, "dipole_moment_D": 1.44, "highest_filled_level_eV": -5.88, "orbital_gap_eV": 3.86, "zero_point_energy_kJ_per_mol": 110.5, "entropy_at_298_K_J_per_mol_K": 319, "strongest_harmonic_infrared_bands_[cm⁻¹,km/mol]": [[150, 106], [259, 186], [797, 507], [949, 254], [3929, 315]], "atoms_Å": "Si 0.000 0.000 0.000; O -1.022 1.239 -0.331; H -1.596 1.535 0.376; O -0.897 -1.323 0.365; H -0.425 -2.130 0.571; O 0.868 -0.326 -1.353; H 1.438 0.368 -1.686"}}, {"species": "Me", "name": "methyl radical", "formula": "CH3", "smiles": "[CH3]", "spin": "doublet", "⟨S²⟩_in_ωB97M-V": 0.753}], "run_times": ["search over shapes, conformers and spins, with the learned potential OrbMol-v2, 3 runs (4 to 11 atoms): 14 to 33 s each on 4 vCPUs (AMD EPYC).", "PBE0-D3(BJ) relaxations and vibrations, in the DFT code, 3 runs (4 to 11 atoms): 14 to 63 s each on 4 vCPUs (AMD EPYC, Intel Xeon).", "single points in four functionals, with PBE0's charges and bond orders, in the DFT code, 3 runs (4 to 11 atoms): 15 to 57 s each on 4 vCPUs (AMD EPYC).", "CCSD(T) in a triple-zeta basis, and MP2 in a quadruple-zeta one, in the DFT code, 2 runs (7 to 11 atoms): 36 to 51 s each on 8 vCPUs (AMD EPYC).", "CCSD(T) in a triple-zeta basis, and MP2 in a quadruple-zeta one, in the DFT code (4 atoms): 4 s on 4 vCPUs (AMD EPYC).", "PBE0-D3(BJ) single points of the two unrelaxed fragments, in the DFT code (7 atoms): 3 s on 4 vCPUs (AMD EPYC)."]}